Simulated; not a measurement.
{"formula": "Ag2Ga2Te3Se", "space_group": "C2", "property": "point defect", "of": {"defect": "Fe on Ga's site"}, "method": {"name": "r²SCAN+rVV10 supercell at one k-point, searched from several starting structures in PBEsol, corrected for its size, and set against HSE06's band edges", "program": "VASP 6.6.1, with our DFT code for the band edges and the permittivity, and pydefect 0.10.1 for the correction", "known_error": "Twenty-nine levels of Ti to Cu, nearly all in tetrahedral semiconductors, were 0.2 eV from measured ones on average, but both in gaps of over 3.5 eV were 0.8 too high; formation energies were 0.5 eV off for Schottky and Frenkel pairs, nearly all in halides, and a like calculation of neutral oxygen vacancies was 0.8 eV off."}, "notes": ["Charges from +3 to −3 were calculated, in a supercell of 48 atoms whose images lie 11.6 Å apart. There, at one mean-value k-point, away from Γ, VASP relaxed 35 defect structures with PBEsol, and then, with r²SCAN+rVV10, the best at each charge that the defect held. A relaxation stops, often at its first step in the second functional, once it is predicted to gain under 4 meV more in the first or 8 meV in the second, and that gain is counted. One that runs out of steps may have up to 50 meV left. The size correction (after Kumagai and Oba) uses a static permittivity of 11.6 to 12.0 by axis.", "Where Fe has a partly filled d or f shell, its levels are less sure, since r²SCAN misplaces such a shell.", "Only the nearest neighbours are listed, so longer bonds may be left out.", "The remaining notes are on the crystal's structure and ground state.", "r²SCAN+rVV10 puts Cu's and Ag's filled d levels too high, so such a compound's gap is typically 0.6 to 1.1 eV too narrow, and can close.", "With spin–orbit coupling a gap in r²SCAN+rVV10 is usually too narrow, so it needn't be nearer the real one than the gap without."], "caution": "Some of these results are doubtful; see the notes after them.", "structure": {"cell": {"a": 13.197, "b": 6.291, "c": 6.198, "beta": 117.02}, "sites": [["Ag", "4c", 0.1179, 0, 0.857], ["Ga", "4c", 0.1218, 0.4778, 0.3822], ["Te", "2a", 0, 0.7118, 0], ["Te", "4c", 0.2499, 0.7345, 0.7341], ["Se", "2b", 0, 0.2663, 0.5]], "relaxed_in": "r²SCAN+rVV10", "starting_structure": "a calculated one from the Open Quantum Materials Database"}, "values": {"host_band_gap_eV": 1.26, "stable_charges": [0, -1], "transition_levels": [{"charges": "0/-1", "above_valence_band_eV": 0.71, "below_conduction_band_eV": 0.55}], "formation_energy_with_fermi_level_at_valence_band_top_eV": {"0": 0.34, "-1": 1.05, "-2": 2.89}, "formation_energy_with_fermi_level_in_mid_gap_eV": 0.34, "growth_for_these_energies": {"favours_the_defect": "most", "chemical_potentials_from_elements_at_0_K_eV": {"Fe": -0.35, "Ga": -1.08}, "in_equilibrium_with": ["the phases into which the crystal would decompose, in its place", "elemental Te", "solid Ag₂Te from the Materials Project", "solid Ga₂Se₃ from the Materials Project", "solid AgGaTe₂ from the Materials Project", "solid Fe₄Se₅ from our own calculations"]}, "unpaired_electrons": {"0": 5, "-1": 4}, "capture_of_a_carrier": {"charge_before": -1, "captures": "hole", "zero_phonon_line_eV": 0.71, "relaxation_energy_eV": 0.06, "mean_phonon_energy_meV": null, "huang_rhys_factor": null, "classical_barrier_to_nonradiative_capture_eV": null, "emission_peak_if_radiative_eV": 0.65, "emission_width_at_300_K_eV": 0.13}}, "ground_state": {"method": "r²SCAN+rVV10", "program": "our DFT code", "energy_above_hull_meV_per_atom": 9, "magnetic_order": "none"}, "notes_on_the_results": {"notes": ["Aligned by the mean electrostatic potential, HSE06's valence-band top lies 0.28 eV below r²SCAN+rVV10's, and its conduction-band bottom 0.23 eV above r²SCAN+rVV10's, whose gap is 0.75 eV with the supercell's settings. These values leave out spin–orbit coupling, which narrows the ground state's gap by 0.14 eV. Unless it is said below, a deep level stays put while those edges move, so its depth changes by that edge's shift.", "At a charge of −1, with four unpaired electrons and 91% of the atoms' spin on one Fe, it has 1 Se at 2.40 Å and 3 Te at 2.60 Å, where Ga had 1 Se at 2.44 Å and 3 Te at 2.62 Å. At a charge of 0, with five unpaired electrons and 81% of the atoms' spin on one Fe, it has 1 Se at 2.39 Å and 3 Te at 2.60 Å, where Ga had 1 Se at 2.44 Å and 3 Te at 2.62 Å.", "These energies put the crystal 9 meV per atom above its competing phases of other formulas, which is within the functional's error, so it is taken as level with them, which narrows the chemical potentials' range or fixes them.", "At a charge of −1 the defect can capture a hole from the valence-band top, which frees 0.71 eV. The atoms then move, by 1.4 amu^½ Å in mass-weighted distance, and give 0.06 eV to phonons, so the emission peaks at 0.65 eV. Of that relaxation, 0.03 eV is the correction for the cell's size, mostly for the ions' polarisation beyond it. The motion and its forces are only those within the cell. They relax too little within the cell for the phonons' energy to be told from noise, but by a classical estimate the band is 0.13 eV wide at half its height at 300 K. As it came, that energy is 24 meV, for a Huang–Rhys factor of 2.6, which is only for information. The two states' parabolas cross 1.7 eV up, which is the classical barrier to capture without light. Any error in HSE06's gap passes into these energies. This isn't the light of a transition within Fe's own d or f shells, which wasn't calculated. With so little relaxation the barrier can't be told from noise either. In our tests in GaN, this method's emission peaks were 0.15 to 0.9 eV too low.", "These numbers aren't settled, and are only for information. With the Fermi level at the valence-band top, the formation energy came out at 2.51 eV at a charge of +3 and 6.75 eV at −3.", "With the Fermi level less than 0.21 eV below the conduction-band bottom its energy is below zero, so it would form until it had pushed the Fermi level back."]}, "run_times": {"this_property": ["Our DFT code, r²SCAN single point, 2 runs (8 atoms): 12 s (48 k-points) and 27 s (180 k-points) on 4 vCPUs (AMD EPYC).", "Our DFT code, r²SCAN single point with band energies (8 atoms, 120 k-points, bands at 157 k-points): 16 s on 16 vCPUs (AMD EPYC).", "Our DFT code, r²SCAN single point with band energies, 2 runs (8 atoms): 22 s (120 k-points, bands at 5 k-points) and 23 s (75 k-points, bands at 4 k-points) on 4 vCPUs (AMD EPYC).", "Our DFT code, HSE06 single point with band energies (8 atoms, 75 k-points, bands at 1 k-point): 2.2 min on 16 vCPUs (AMD EPYC).", "Our DFT code, HSE06 single point (8 atoms, 75 k-points): 2.1 min on 16 vCPUs (AMD EPYC).", "Our DFT code, r²SCAN DFPT Γ-point phonons, permittivity and Born charges with their ground state (8 atoms, 180 k-points, further k-points of its own for the field's response): 4.6 min on 16 vCPUs (AMD EPYC).", "pydefect, finite-size charge corrections, 40 runs: 2 to 3 s each on 4 vCPUs (AMD EPYC), summing to 1.8 min.", "Its runs, timed or not, include those on the perfect crystal, and any on an element, but not those behind its hull of competing phases."]}}